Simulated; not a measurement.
{"formula": "VSe2", "space_group": "P2_1/m", "property": "the optical frequencies, with the atoms that move in each", "method": {"name": "lattice dynamics at Γ, starting from the crystal as relaxed in RPBE", "program": "our DFT code", "run_in": "RPBE", "as_run": ["Our DFT code calculated the vibrations at Γ by perturbation theory in RPBE, for the relaxed crystal, in its magnetic order."], "in_general": "The harmonic frequencies at the zone centre of the primitive cell are calculated in the ground state's own method and magnetic order, for a metal or an insulator. They leave out the longitudinal shift, anharmonicity and the rest of the zone, so they can't show that a crystal is stable. Against 15 or more crystals' measurements, r²SCAN's and HSE06's highest frequency was typically 2 or 3% off, more if soft. Our DFT code gives the force constants, or VASP the forces on displaced atoms, from which our own scripts take them. The scripts impose the crystal's symmetry and the acoustic sum rule, and find the modes.", "caveats": ["The ground state's runs didn't search the filling of the open d or f shell, so a state of lower energy, perhaps with a gap, may have been missed."]}, "notes": ["Our DFT code calculated the vibrations at Γ by perturbation theory in RPBE, for the relaxed crystal, in its magnetic order."], "caution": "Some of these results are doubtful; see the notes after them.", "values": {"lowest_optical_vibration_at_Γ_in_cm⁻¹": 103, "highest_vibration_at_Γ_without_the_longitudinal_shift_in_cm⁻¹": 322}, "structure": {"cell": {"a": 5.91, "b": 3.396, "c": 8.716, "beta": 103.31}, "sites": [["V", "2e", 0.236, 0.25, 0.499], ["Se", "2e", 0.6443, 0.25, 0.6808], ["Se", "2e", 0.8506, 0.25, 0.3093]], "relaxed_in": "RPBE", "starting_structure": "a calculated one from the Materials Project"}, "notes_on_the_results": {"notes": ["Optical vibrations at Γ in cm⁻¹, each with the element that has the largest share of its kinetic energy: 103 (74% Se), 109 (69% Se), 125 (67% Se), 132 (93% Se), 137 (93% Se), 138 (99% Se), 143 (62% V), 153 (54% V), 166 (75% V), 170 (84% Se), 183 (93% Se), 194 (98% Se), 222 (60% V), 267 (72% V), 322 (75% V).", "Each element's frequency in cm⁻¹, if one of its atoms moved in every primitive cell, all in step, with the other atoms held, as a root mean square over sites and directions: V 194 and Se 148. That leaves out the forces between an atom and its own copies, the nearest 3.4 Å away, so an atom that moved alone could be far faster. The root mean square of all the frequencies at Γ, with the three acoustic ones as zero, is 165 cm⁻¹."], "on_the_method": {"caveats": ["Its layers, chains or molecules are all but unbound in this functional, so its volume probably depends on where the relaxation stopped."]}}, "run_times": {"this_calculation": ["Our DFT code, RPBE DFPT Γ-point phonons with their ground state (12 atoms, 240 k-points, spin-polarised): 45 min on 16 vCPUs (AMD EPYC)."]}}